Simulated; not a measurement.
{"formula": "LaAsO4", "space_group": "I4_1/amd", "property": "refractive index and optical absorption", "method": {"name": "r²SCAN by independent particles, moved to HSE06's gap, without excitons, local fields, phonons or spin–orbit coupling", "program": "dft", "known_error": "In our tests on 54 crystals with direct gaps over 1.2 eV, it missed the refractive index measured below the gap by 3% on average, while Abbe numbers were about a quarter too high, and absorption near the edge was often only half the measured."}, "notes": ["r²SCAN misplaces the f levels of La, so the transitions from or to them are unreliable.", "The onsets share the error of HSE06's gap. In our tests on 19 crystals other than halides to which it gave over 6 eV, HSE06 missed the measured gap, mostly an edge of absorption, by 0.65 eV on average, and was usually too narrow.", "The remaining notes are on the crystal's structure and ground state.", "The gap in r²SCAN is typically 20 to 30% too narrow, by our tests."], "caution": "The crystal's structure or ground state is in some doubt; see the notes after the results.", "values": {"refractive_index_at_long_wavelengths": 1.79, "electronic_permittivity": 3.21, "refractive_index_at_589_nm": 1.81, "refractive_index_at_589_nm_by_polarisation": {"across c": 1.79, "along c": 1.86}, "birefringence_at_long_wavelengths": 0.073, "birefringence_at_589_nm": 0.075, "abbe_number": 53, "onset_of_direct_absorption_at_1_per_μm_eV": 6.43, "onset_above_band_gap_eV": 0.33, "onset_of_direct_absorption_at_10_per_μm_eV": 7.17, "direct_absorption_at_589_nm_per_μm": 0, "efficiency_of_an_ideal_solar_cell_0.5_μm_thick_by_direct_absorption_percent": 0.0}, "structure": {"origin_choice": 2, "cell": {"a": 7.401, "c": 6.568}, "sites": [["La", "4a", 0, 0.75, 0.125], ["As", "4b", 0, 0.25, 0.375], ["O", "16h", 0, 0.0731, 0.2118]], "relaxed_in": "r²SCAN", "starting_structure": "a calculated one from the Alexandria database"}, "ground_state": {"method": "r²SCAN", "program": "dft", "energy_above_hull_meV_per_atom": 15, "magnetic_order": "none"}, "notes_on_the_results": {"notes": ["Every transition is moved up by 1.25 eV, which makes the least direct gap 6.12 eV, as in HSE06. The band gap in HSE06 is 6.10 eV, and without phonons nothing is absorbed between the two.", "The transition across r²SCAN's least direct gap, at Γ, is forbidden or nearly so: its Kane energy 2|p|²/m is under 0.01 eV. The first transition at that point whose mean Kane energy is 1 eV or more lies 0.21 eV higher.", "Direct absorption that is under 1 per μm, but can still matter in a thick piece, begins at the least direct gap of 6.12 eV.", "Some polarisation reaches 1 per μm at 6.35 eV, and at 6.58 eV all of them do, a spread of 0.22 eV. By axis, it is first reached at 6.35 eV across c and 6.58 eV along c.", "Up to 13 eV, the mean ε₂, smoothed by 0.1 eV, has peaks of 3.2 at 7.9 eV, 4.5 at 9.9 eV and 4.0 at 11.0 eV.", "The remaining notes are on the crystal's structure and ground state.", "The crystal lies 15 meV per atom above another structure of this formula, one from the Materials Project in space group P2_1/c."]}, "run_times": {"this_property": ["HSE06 single point with band energies (12 atoms, 3×3×3 k-mesh, bands at 5 k-points): 11 s on 16 vCPUs (AMD EPYC).", "r²SCAN single point with independent-particle optics (12 atoms, 5×5×5 k-mesh, 113 bands, k·p interpolation between the k-points): 54 s on 4 vCPUs (AMD EPYC).", "r²SCAN single point with independent-particle optics (12 atoms, 5×5×5 k-mesh, 1 k-point for the optics, 48 empty bands): 11 s on 4 vCPUs (AMD EPYC).", "Together these used 7.3 vCPU-minutes."]}}